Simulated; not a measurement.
{"formula": "Y2ZrNiCu2Al3", "space_group": "Amm2", "property": "orbital make-up of the electronic states", "method": {"name": "r²SCAN, with Löwdin's projections of the states", "program": "our DFT code", "known_error": "In our tests on 61 crystals, our DFT code and VASP agreed within 0.05 eV on a centre and 1 point on a share nine times in ten, but another choice of orbitals often changes a share by 10 to 60% of itself, and typically moves a centre by 0.1 eV, or by 0.3 for an early metal's d and 0.7 for a metal's p."}, "notes": ["Our DFT code projects the states on free atoms' orbitals, made orthogonal by Löwdin's method, and our own script averages over energy, so counts and shares are approximate.", "A shell's centre is the mean energy of the middle 80% of its filled states, over all its element's atoms, and its marks are the means around their 10% and 90% points. Its count includes its share of the bonds, so a formally empty shell has one too.", "Energies are from the Fermi level, and states are counted down to −12 eV, or −17 for Y 4d, Zr 4d and Al 3p. A shell may have gaps between its marks, so its centre is a mean and needn't be a level. Weight in a distant band can pull a mark far out, and the centre too.", "Densities of states are of both spins, and are converged to about 5%, except beside narrow peaks and in dips. Those at the Fermi level are averaged over about 0.1 eV, so beside a steep edge they take in its tail.", "The rest of the states lies in shells that aren't named, such as most elements' outer s, or in no orbital, as between the atoms. Most metals' empty p shells aren't projected on, so their neighbours' counts and shares take in part of that weight.", "The d shell of Y is wide enough to take in part of the neighbours' states, so its weight in the filled states and at the Fermi level can be too high."], "values": {"filled_shells": {"Y 4d": {"electrons_per_atom": 2.2, "centre_eV": -2.1, "lower_mark_eV": -5.0, "upper_mark_eV": -0.2}, "Zr 4d": {"electrons_per_atom": 3.1, "centre_eV": -1.89, "lower_mark_eV": -4.6, "upper_mark_eV": -0.2}, "Ni 3d": {"electrons_per_atom": 8.9, "centre_eV": -2.05, "lower_mark_eV": -3.0, "upper_mark_eV": -1.0}, "Cu 3d": {"electrons_per_atom": 9.6, "centre_eV": -3.44, "lower_mark_eV": -3.8, "upper_mark_eV": -2.8}, "Al 3p": {"electrons_per_atom": 2.5, "centre_eV": -2.59, "lower_mark_eV": -5.8, "upper_mark_eV": -0.4}}, "states_at_the_fermi_level_per_eV_per_atom": 0.72, "mean_states_per_eV_per_atom_in_ranges_from_the_fermi_level": {"−1.5 to 0 eV": 0.69, "−0.3 to 0 eV": 0.75, "0 to 0.3 eV": 0.67, "0 to 1.5 eV": 0.49}, "shares_at_the_fermi_level_percent": {"Y 4d": 30, "Zr 4d": 23, "Al 3p": 23, "Ni 3d": 6, "Cu 3d": 5, "the rest": 13}, "states_at_the_fermi_level_per_eV_per_atom_of_its_element": {"Y 4d": 0.98, "Zr 4d": 1.49, "Ni 3d": 0.37, "Cu 3d": 0.15, "Al 3p": 0.49}}, "structure": {"cell": {"a": 3.944, "b": 11.993, "c": 6.816}, "sites": [["Y", "4d", 0, 0.2053, 0], ["Zr", "2a", 0, 0, 0.3898], ["Ni", "2a", 0, 0, 0.784], ["Cu", "4e", 0.5, 0.1587, 0.2986], ["Al", "2b", 0.5, 0, 0.0328], ["Al", "4e", 0.5, 0.1133, 0.6731]], "relaxed_in": "r²SCAN", "starting_structure": "a calculated one from the Open Quantum Materials Database"}, "ground_state": {"method": "r²SCAN", "program": "our DFT code", "energy_above_hull_meV_per_atom": 30, "magnetic_order": "none"}, "notes_on_the_results": {"notes": ["Within 1.5 eV of the Fermi level the density of states, per eV and atom and averaged over about 0.1 eV, is highest (0.89) at −0.40 eV. Within 1.5 eV of the Fermi level it is lowest (0.24) at +0.80 eV."]}, "run_times": {"this_property": ["Our DFT code, r²SCAN single point with density of states (9 atoms, 324 k-points, 2,057-point k-mesh for the density of states): 48 s on 16 vCPUs (AMD EPYC)."]}}